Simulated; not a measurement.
{"formula": "Th(BH4)3", "space_group": "Fm-3c", "property": "magnetic ground state among collinear orders", "method": {"name": "r²SCAN", "program": "dft", "known_error": "On metals with no moment on V to Ni or in an f shell in our tests, it told rightly whether a magnet has a net moment or is an antiferromagnet in 4 of 7, gave moments to 7 of 18 that have no magnetic order, and made weak magnets' moments several times too large. Its competing phases and elements may have used any of our builds. Put on one zero, their energies agreed within 0.13 meV per atom in nine of ten, but about one magnetic run in fifty ended in another state."}, "notes": ["The moments are spins alone, and a site's is that within a sphere whose radius is about 0.4 of its atom's shortest bond.", "The values with spin–orbit coupling rest on a further run, with no atom moved and the spins started along c. All the others leave it out.", "The polarisation is averaged over about 0.1 eV."], "caution": "Some of these results are doubtful; see the notes after them.", "values": {"magnetic_order": "ferromagnetic", "kind_of_order_is_decided_in_this_method": true, "net_moment_μB_per_formula_unit": 0.91, "magnetisation_T": 0.056, "site_moments_μB": {"Th": 0.24}, "spin_polarisation_at_fermi_level_percent": 54, "with_spin_orbit": {"sizes_of_spin_moments_μB": {"Th": 0.17}, "net_spin_moment_μB_per_formula_unit": 0.72}, "without_it_on_the_same_k_points": {"sizes_of_spin_moments_μB": {"Th": 0.23}, "net_spin_moment_μB_per_formula_unit": 0.88}, "list_of_orders": [{"order": "parallel spins", "energy_meV_per_magnetic_atom": 0}, {"order": "no moments", "energy_meV_per_magnetic_atom": 5.1}]}, "structure": {"cell": {"a": 11.477}, "sites": [["Th", "8b", 0, 0, 0], ["B", "24c", 0.25, 0, 0], ["H", "96i", 0, 0.0888, 0.19]], "relaxed_in": "r²SCAN", "starting_structure": "a calculated one from the Alexandria database"}, "ground_state": {"method": "r²SCAN", "program": "dft", "energy_above_hull_meV_per_atom": 52}, "notes_on_the_results": {"notes": ["By their coarse meshes of k-points, the list's energies can be several meV off.", "DFT often gives a metal weak moments that the real one lacks, so this one's may not be real.", "This is the lowest state found from six collinear starts. The list's distances and energies, per Th, are from rougher runs with fewer k-points, on the structure relaxed from parallel spins. With the full k-points, and relaxed only where that promised a gain, the best other state lies 12.3 meV per Th higher. Most of the moment lies outside the spheres of the atoms that count as magnetic, so these energies aren't couplings between those atoms' spins.", "The ground state's Fermi level lies about 0.5 eV above a gap of about 5.2 eV, with 2 electrons between them for every 32 atoms. The minority spin has a gap of 5.62 eV, with the Fermi level within 0.05 eV of its upper edge."]}}